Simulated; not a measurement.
{"property": "capture of carriers at a defect's level", "host": "Hf₀.₅Zr₀.₅O₂ in hafnia's polar orthorhombic form, with Hf and Zr in alternate (001) planes", "formula": "HfZrO4", "space_group": "Pc", "defect": "Ta on a site of Hf next to a vacancy of O", "symbol": "Ta_Hf–v_O", "level": "(0/-1)", "lies_on": "site 3 of O's 4 kinds (2 Hf and 2 Zr at a mean 2.19 Å in the crystal)", "method": "Every value is calculated by DFT, and not measured, in our plane-wave PAW DFT code. Each is under its method's name: the screened hybrid HSE06; DD-r²SCAN, which is r²SCAN with a share of 1/ε∞ = 0.205 of unscreened exact exchange; the middle-range hybrid HISS; or plain r²SCAN, whose gap is too narrow. The cell has 144 sites, on r²SCAN's lattice, with one mean-value k-point and smooth cutoffs centred on 510 eV (HSE06 and HISS) and 540 eV (DD-r²SCAN and r²SCAN). Each charge's start came from a search of many sites, shapes and spins in r²SCAN and HSE06, on an earlier build. HSE06 relaxed those starts. To find two states that a downhill path joins, one charge's structure is then given the other charge and relaxed. Each method relaxed both states at those spins, and followed each along the line through the minima, with closed shells kept unpolarised. Lower electronic states were searched for at both minima's structures, and not at the other points. The points take a looser SCF tolerance than the default, which moved a test's energy by under 0.2 meV. Where the carrier leaves its orbital on the defect, the difference of the two curves is extended as a straight line. Levels have Kumagai and Oba's correction (Phys. Rev. B 89, 195205), and count from that method's own band edges. The ions beyond the cell are added, as a second vibration that a point charge displaces, to the relaxation energies, Huang–Rhys factors, light, barriers and cross-sections. Cross-sections follow Alkauskas, Yan and Van de Walle (Phys. Rev. B 90, 075202), on each method's anharmonic curves. All take HSE06's electron–phonon coupling with the bands within 26 meV of the edge, uncorrected for the cell's charge, and a point charge's Sommerfeld factor at HSE06's harmonic mean mass. That analysis is by our own code. There is no spin–orbit coupling, dispersion term, vibrational entropy or narrowing of the gap by vibrations.", "lab_check": {"result": "This kind missed most of the marks that were set before it was compared with measurements. Only its levels passed. The figures are HSE06's, mostly for Si, Ge and GaN, and no gate oxide or silicon nitride was checked.", "levels": "Passed in HSE06 and DD-r²SCAN, and missed in the other two. 55 of 57 were found, and missed by 0.13 eV on average (10% of the gap), and by up to 0.67. DD-r²SCAN's missed by 0.13, HISS's by 0.18 and r²SCAN's by 0.28. Differences within a host missed by 0.14 eV, which is 90% of their mean size, though those over 0.2 eV had the right sign in 93% of pairs. The only three in oxides (Ga₂O₃ and ZnO) were all about 0.4 eV too shallow (34 to 71% of their depth). HSE06's gaps of GaN and AlN are 8% too narrow, and the other hybrids' 5 to 16% too wide. Oxides' gaps may be further off.", "relaxation_energies": "Missed. 20 were too large by 0.17 eV on average (53% of the measured mean), as an offset and not a factor, and the other hybrids' were larger still. In GaN about 0.07 eV of that comes from how the measured ones are defined. Changes within a host were good to 28%, and those over 0.1 eV had the right sign in 96% of pairs. Ten phonon energies were 37% too low, largely as they leave out the ions beyond the cell.", "light": "Missed. All 16 energies were too low, by 0.45 eV on average (17%; DD-r²SCAN's missed by 12% and HISS's by 11%) and by up to 1.3 in ZnO, though changes over 0.2 eV within a host all had the right sign. Ten widths in GaN were within 11% on average, but their order was unreliable.", "cross_sections": "Missed badly. 30 of 44 got a value. The 16 that release under three times their relaxation energy were off by a median factor of 10, and by up to 10⁵. The other 14 were off by a median factor of about 6,000, and by up to 10¹⁰ or more, nearly all too low, as were all 7 at attractive centres.", "barriers": "Missed. The cross-sections' own had a value for only 11, which missed by 0.02 eV on average, or as much as their size. Of the 16 classical barriers on the curves, 8 were under 0.1 eV, and the rest were 0.12 to 2.3 eV. So a high barrier or a small cross-section here doesn't show that the real capture is slow."}, "known_error": "A random sample, of 69 levels of 25 defects, was repeated in HSE06 in a cell about twice as large, at one k-point. In gaps over 2 eV the levels moved by 0.3% of the gap on average, the relaxation energies by 1.5% of their mean and the barriers by 5% of theirs. In narrower gaps those were 1.3%, 7% and 27%, the last mostly in a few cases. Cross-sections typically moved under twofold, but at worst by over 10⁵ (in Ge). By the later, fuller set of those repeats, about one in nine distances between the minima, and one in seven Huang–Rhys factors, moved by 10% or more. Searching 26 crossings in all coordinates changed their barriers by about 20% of their mean, and lowered 5 by over 0.1 eV. In a small cell, VASP's HSE06 repeated 172 sums of the two relaxation energies to 0.3% of their mean in the wider gaps, and to 0.5% in the narrower. In one more it ended in another electronic state, and was 55% higher. A barrier that rests on an extended curve is rough. Searching 61 defects again, with three times the random moves, found a lower state at 7 of their 183 stable charges (4%).", "definitions": "Q is the mass-weighted distance along the straight line from the higher charge's minimum (x = 0) to the lower's (x = 1). A charge's relaxation energy is its energy at the other's structure above its own minimum. Its phonon energy is from the cell's curvature along Q about that minimum, and its Huang–Rhys factor counts the phonons in its relaxation. A barrier on the curves is the least classical energy at which the two states meet, with the carrier at its band's edge. Tunnelling or a crossing off the line can make a real activation energy far lower, and a repulsive centre's field adds to it. Marcus's is (released − λ)²/4λ, for the mean relaxation energy λ, where the two are within twofold. A capture is inverted if it releases more than the final charge's relaxation energy. Light's energies are vertical ones, between the level and that band's edge. They're given where they lie in the gap and both charges keep the carrier on the defect, and don't show that it glows. A width is at half height, for a Gaussian. It takes one vibration along the line for all those in the cell, and so is narrower than they would give wherever soft and stiff ones both take part. A cross-section is for direct capture by many phonons alone, into one final structure, and is the coefficient over √(3kT/m), with the density-of-states mass. It leaves out capture through excited or hydrogen-like states, other vibrations, Auger capture and light, so a real one can be far larger. The carrier is taken to be in its band, though many oxides trap holes by themselves. A host's atom between the sites, with an empty site beside it, has sometimes just swung aside by about 1 Å, with its bonds whole. A small v is a vacancy.", "notes_with_values_in_HSE06_unless_they_name_another_method": ["In this host HSE06 traps a hole with no defect, about 0.35 eV from its band's edge. So a defect binds one only by as much as its level is deeper than that.", "Some of these results are doubtful; see the notes after them."], "band_gap_eV": {"HSE06": 5.62, "DD-r²SCAN": 6.33, "HISS": 6.49, "r²SCAN": 4.47}, "level_above_valence_band_eV": {"HSE06": 4.97, "DD-r²SCAN": 5.39, "HISS": 5.73, "r²SCAN": 4.12}, "distance_between_the_minima_u½Å": {"HSE06": 2.45, "DD-r²SCAN": 2.2, "HISS": 2.23, "r²SCAN": 2.18}, "longest_move_of_an_atom_Å": {"HSE06": 0.15, "DD-r²SCAN": 0.11, "HISS": 0.12, "r²SCAN": 0.13}, "part_of_each_relaxation_energy_from_ions_beyond_the_cell_eV": 0.29, "states": [{"charge": 0, "net_spin_μB": 1, "structure_in_HSE06": "One Ta lies on a 7-fold site of Hf, with 6 O at 2.03 to 2.18 Å. A 4-fold site of O is empty, 2.03 Å from the Ta.", "relaxation_energy_eV": {"HSE06": 0.83, "DD-r²SCAN": 0.79, "HISS": 0.84, "r²SCAN": 0.72}, "phonon_energy_meV": {"HSE06": 27, "DD-r²SCAN": 30, "HISS": 31, "r²SCAN": 27}, "Huang_Rhys_factor": {"HSE06": 23.0, "DD-r²SCAN": 21.0, "HISS": 22.0, "r²SCAN": 19.0}}, {"charge": -1, "net_spin_μB": 0, "structure_in_HSE06": "One Ta lies on a 7-fold site of Hf, with 6 O at 2.02 to 2.25 Å. A 4-fold site of O is empty, 1.97 Å from the Ta.", "relaxation_energy_eV": {"HSE06": 0.75, "DD-r²SCAN": 0.74, "HISS": 0.78, "r²SCAN": 0.6}, "phonon_energy_meV": {"HSE06": 27, "DD-r²SCAN": 29, "HISS": 30, "r²SCAN": 26}, "Huang_Rhys_factor": {"HSE06": 20.0, "DD-r²SCAN": 19.0, "HISS": 20.0, "r²SCAN": 15.0}}], "electron_capture": {"reaction": "Ta_Hf–v_O(0) + e⁻ → Ta_Hf–v_O(-1)", "centre": "neutral", "energy_released_eV": {"HSE06": 0.65, "DD-r²SCAN": 0.95, "HISS": 0.76, "r²SCAN": 0.35}, "barrier_rests_on_an_extended_curve_in": "DD-r²SCAN", "barrier_on_the_curves_eV": {"HSE06": 0.0, "DD-r²SCAN": 0.02, "HISS": 0.0, "r²SCAN": 0.03}, "Marcus's_barrier_eV": {"HSE06": 0.01, "DD-r²SCAN": 0.01, "HISS": 0.0, "r²SCAN": 0.04}, "emitted_light_eV": {"DD-r²SCAN": 0.21}, "absorbed_light_that_frees_the_carrier_eV": {"HSE06": 1.48, "DD-r²SCAN": 1.74, "HISS": 1.61, "r²SCAN": 1.07}, "direct_multiphonon_cross_section_at_300_K_cm²": {"HSE06": 1.7e-14, "DD-r²SCAN": 1e-14, "HISS": 1.5e-14, "r²SCAN": 5.7e-15}, "its_range_among_the_hybrids_in_decades": 0.2, "in_HSE06": {"coupling_eV_per_u½Å": 0.03, "coupling_taken_at": "Ta_Hf–v_O(-1)", "Sommerfeld_factor_at_300_K": 1.0, "coefficient_at_300_K_cm³_per_s": 1.4e-07, "cross_section_cm²": {"150 K": 2.7e-14, "450 K": 1.2e-14}, "its_activation_energy_near_300_K_eV": -0.02}}, "hole_capture": {"reaction": "Ta_Hf–v_O(-1) + h⁺ → Ta_Hf–v_O(0)", "centre": "attractive", "energy_released_eV": {"HSE06": 4.97, "DD-r²SCAN": 5.39, "HISS": 5.73, "r²SCAN": 4.12}, "barrier_on_the_curves_eV": {"HSE06": "over 2.5", "DD-r²SCAN": "over 2.5", "HISS": "over 2.5", "r²SCAN": "over 2.5"}, "Marcus's_barrier_eV": {"HSE06": "over 2.5", "DD-r²SCAN": "over 2.5", "HISS": "over 2.5", "r²SCAN": "over 2.5"}, "emitted_light_eV": {"HSE06": 4.14, "DD-r²SCAN": 4.59, "HISS": 4.89, "r²SCAN": 3.4}, "its_width_at_0_K_eV": {"HSE06": 0.47, "DD-r²SCAN": 0.46, "HISS": 0.48, "r²SCAN": 0.45}, "absorbed_light_that_frees_the_carrier_eV": {"DD-r²SCAN": 6.12}, "doubts_on_the_cross_section": "In HSE06 the capture releases over three times its relaxation energy, where one vibration gives far too little, and other routes usually take over. An attractive centre often captures much faster through its hydrogen-like states.", "direct_multiphonon_cross_section_at_300_K_cm²": {"HSE06": "under 1e-24", "DD-r²SCAN": "under 1e-24", "HISS": "under 1e-24", "r²SCAN": "under 1e-24"}, "in_HSE06": {"coupling_eV_per_u½Å": 0.0064, "coupling_taken_at": "Ta_Hf–v_O(0)", "Sommerfeld_factor_at_300_K": 9.0}}, "agreement_between_methods": {"the_level_lies": {"in the gap's upper half": "HSE06, DD-r²SCAN, HISS and r²SCAN"}, "the_lower_barrier_on_the_curves_is": {"the electron's": "HSE06, DD-r²SCAN, HISS and r²SCAN"}, "the_electron's_capture_is": {"not inverted": "HSE06, HISS and r²SCAN", "inverted": "DD-r²SCAN"}, "the_hole's_capture_is": {"inverted": "HSE06, DD-r²SCAN, HISS and r²SCAN"}, "range_of_λ_among_the_hybrids_as_percent_of_its_mean": 6}, "atoms_in_HSE06": {"orbital_that_takes_the_carrier": "By Löwdin's projections at x = 0.5 and one k-point, which can make like atoms differ, it has 40% on Ta1 (mostly d), 16% on Zr2 (mostly d), 14% on Zr1 (mostly d) and 6% on Hf1 (mostly d), and 3% on the half of the atoms that is furthest from the defect.", "bonds_and_near_distances_that_change_most_Å_from_0_to_-1": ["Zr2–Ta1 3.270 → 3.093", "Hf2–O10 3.134 → 2.960", "Zr2–Zr1 3.463 → 3.292", "Zr2–O12 2.358 → 2.514", "Zr1–Ta1 3.318 → 3.168", "Zr1–O13 2.202 → 2.280", "Zr2–O14 2.064 → 2.137", "O6–Ta1 2.183 → 2.246", "Zr1–O11 2.071 → 2.131"], "shortest_distances_between_a_vacancy's_neighbours_Å": ["Zr–Ta 3.27 → 3.09 (3.43 in the perfect crystal)", "Zr–Ta 3.32 → 3.17 (3.48 in the perfect crystal)", "Zr–Zr 3.46 → 3.29 (3.54 in the perfect crystal)", "Hf–Zr 3.51 → 3.42 (3.48 in the perfect crystal)", "Hf–Ta 3.52 → 3.45 (3.53 in the perfect crystal)", "Hf–Zr 3.89 → 3.80 (3.90 in the perfect crystal)"], "columns": "atom | place at x = 0, in Å from the defect's middle | move to x = 1, in Å | moments at x = 0 and 1, in μB | Bader charges likewise", "nearest_atoms": ["Ta1 | -0.51 0.65 0.59 | 0.03 -0.04 -0.05 | 0.61 0.00 | 1.97 1.80", "O1 | -1.45 2.33 -0.08 | 0.01 -0.01 -0.01 | 0.02 0.00 | -1.36 -1.37", "O2 | 1.18 1.66 0.01 | 0.01 0.00 0.05 | 0.01 0.00 | -1.38 -1.36", "Zr1 | -0.84 -1.60 -1.82 | 0.04 0.07 0.05 | 0.05 0.00 | 2.52 2.39", "O3 | -1.89 -0.28 1.90 | 0.00 -0.01 -0.01 | 0.01 0.00 | -1.37 -1.37", "O4 | 0.71 -0.61 1.84 | -0.01 0.00 0.01 | 0.01 0.00 | -1.40 -1.40", "O5 | -2.10 -0.28 -0.58 | -0.02 -0.03 0.02 | 0.02 0.00 | -1.39 -1.38", "O6 | -0.01 1.72 2.43 | 0.00 0.01 0.00 | 0.01 0.00 | -1.34 -1.34", "Zr2 | 1.71 0.74 -1.81 | -0.11 -0.02 0.06 | 0.07 0.00 | 2.54 2.35", "Hf1 | 2.12 -1.68 0.70 | -0.01 0.03 -0.04 | 0.02 0.00 | 2.67 2.56", "O7 | 0.72 -0.67 -3.03 | -0.01 0.00 -0.04 | 0.01 0.00 | -1.41 -1.41", "O8 | 3.05 -0.34 -0.60 | 0.05 0.03 -0.01 | 0.00 0.00 | -1.41 -1.41", "O9 | 1.16 -3.26 -0.11 | 0.03 -0.06 0.05 | 0.00 0.00 | -1.39 -1.40", "O10 | 0.01 1.79 -2.68 | 0.03 0.09 -0.12 | 0.02 0.00 | -1.37 -1.37", "O11 | -0.01 -3.33 -2.61 | 0.02 0.01 0.01 | 0.00 0.00 | -1.37 -1.38", "O12 | 3.36 -0.29 -3.14 | 0.02 -0.04 -0.03 | 0.00 0.00 | -1.38 -1.38", "O13 | -2.63 -2.63 -2.58 | 0.01 0.00 0.00 | 0.00 0.00 | -1.36 -1.36", "O14 | 2.60 2.43 -2.58 | 0.00 -0.01 0.02 | 0.00 0.00 | -1.37 -1.38", "Hf2 | 2.09 3.40 -4.39 | -0.02 -0.03 0.03 | 0.00 0.00 | 2.78 2.78"]}, "curves_in_HSE06": {"columns": "x | Q in u½Å | the cell's energy in eV above its own minimum, of Ta_Hf–v_O(0) | of Ta_Hf–v_O(-1). Brackets mark a point that the curve leaves out, as one charge's electrons are changing their state there or before it, and a dash one that wasn't obtained.", "points": ["-2.18 | -5.32 | 2.592 | –", "-1.60 | -3.91 | 1.401 | –", "-1.05 | -2.57 | 0.603 | (1.553)", "-0.51 | -1.25 | 0.140 | 0.947", "0.00 | 0.00 | 0.000 | 0.460", "0.25 | 0.61 | 0.033 | 0.270", "0.50 | 1.22 | 0.134 | 0.124", "0.75 | 1.83 | 0.304 | 0.032", "1.00 | 2.45 | 0.546 | 0.000", "1.53 | 3.73 | 1.302 | 0.156", "2.02 | 4.93 | 2.345 | 0.619", "2.50 | 6.12 | 3.724 | 1.416", "3.00 | 7.34 | 5.517 | 2.614"]}, "host_crystal": {"primitive_cell_Å": ["0.0000 5.0511 0.0000", "-0.0077 0.0000 5.0781", "5.2654 0.0000 -0.0080"], "supercell_matrix": [[-2, 1, -1], [1, -2, -1], [-1, -2, 1]], "nearest_image_Å": 12.5, "means_over_directions_in_r²SCAN": {"optical_permittivity": 4.88, "static_permittivity": 23.6, "mean_longitudinal_optical_phonon_meV": 83}, "masses_of_one_band_and_valley_in_HSE06": {"electron": {"density_of_states": 1.8, "harmonic_mean": 1.8}, "hole": {"density_of_states": 2.5, "harmonic_mean": 1.7}}}, "notes_on_the_results": {"notes_with_values_in_HSE06_unless_they_name_another_method": ["This Ta_Hf–v_O(-1) lies 0.13 eV above the lowest that was found at that charge, which lies on site 4 of O's 4 kinds (2 Hf and 2 Zr at a mean 2.19 Å in the crystal). The level between the two charges' lowest states, which needs a change of site, is at 4.84 eV from the valence band's edge.", "At the other charge's structure Ta_Hf–v_O(-1) has a lower electronic state than the one whose values are given: by 0.05 eV in HSE06 (net spin 0 μB)."]}, "run_times": ["HSE06 relaxation and search for lower electronic states in our DFT code, 4 runs (143 atoms): 33 to 74 s each on one H100.", "HSE06 in our DFT code: both charges' relaxations, the points of both curves, and the searches for lower electronic states (143 atoms): 294 s on one H100.", "HSE06 relaxation of the perfect supercell, and band edges in the primitive cell, in our DFT code (144 atoms): 24 s on one H200.", "HSE06 electron–phonon couplings with the band edges in our DFT code (143 atoms): 151 s on one H100.", "DD-r²SCAN in our DFT code: both charges' relaxations, the points of both curves, and the searches for lower electronic states (143 atoms): 455 s on one H100.", "DD-r²SCAN relaxation of the perfect supercell, and band edges in the primitive cell, in our DFT code (144 atoms): 24 s on one H200.", "HISS in our DFT code: both charges' relaxations, the points of both curves, and the searches for lower electronic states (143 atoms): 465 s on one H100.", "HISS relaxation of the perfect supercell, and band edges in the primitive cell, in our DFT code (144 atoms): 34 s on one H200.", "r²SCAN in our DFT code: both charges' relaxations, the points of both curves, and the searches for lower electronic states (143 atoms): 1,629 s on 32 vCPUs (AMD EPYC 9755).", "r²SCAN relaxation of the perfect supercell, and band edges in the primitive cell, in our DFT code (144 atoms): 17 s on 32 vCPUs (AMD EPYC)."]}